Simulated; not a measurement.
{"formula": "C17H13NO", "space_group": "P-1", "property": "orbital make-up of the electronic states", "method": {"name": "r²SCAN+rVV10, with Löwdin's projections of the states", "program": "our DFT code", "known_error": "In our tests on 61 crystals, our DFT code and VASP agreed within 0.05 eV on a centre and 1 point on a share nine times in ten, but another choice of orbitals often changes a share by 10 to 60% of itself, and typically moves a centre by 0.1 eV, or by 0.3 for an early metal's d and 0.7 for a metal's p."}, "notes": ["Our DFT code projects the states on free atoms' orbitals, made orthogonal by Löwdin's method, and our own script averages over energy, so counts and shares are approximate.", "A shell's centre is the mean energy of the middle 80% of its filled states, over all its element's atoms, and its marks are the means around their 10% and 90% points. Its count includes its share of the bonds, so a formally empty shell has one too.", "What a shell has below the lowest energy that is counted, as in the 2s bands of N, O and F, is left out, so its count can be short.", "Energies are from the valence-band top, and states are counted down to −12 eV. A shell may have gaps between its marks, so its centre is a mean and needn't be a level. Weight in a distant band can pull a mark far out, and the centre too.", "The shares of the highest filled and the lowest empty state are means over any states that are degenerate with them. Those within 0.3 eV can differ, since a flatter band nearby can outweigh that state.", "The rest of the states lies in shells that aren't named, such as most elements' outer s, or in no orbital, as between the atoms.", "The remaining notes are on the crystal's structure and ground state.", "In a crystal of molecules, the gap in r²SCAN+rVV10 was typically 35 to 45% narrower than by G₀W₀ in our tests."], "caution": "The crystal's structure or ground state is in some doubt; see the notes after the results.", "structure": {"cell": {"a": 7.455, "b": 8.826, "c": 9.43, "alpha": 94.23, "beta": 86.3, "gamma": 108.41}, "sites": [["C", "2i", 0.0878, 0.2644, 0.518], ["C", "2i", 0.104, 0.1665, 0.3993], ["C", "2i", 0.1921, 0.4261, 0.5228], ["C", "2i", 0.2217, 0.7037, 0.119], ["C", "2i", 0.2213, 0.2284, 0.2818], ["C", "2i", 0.2286, 0.1215, 0.1558], ["C", "2i", 0.2382, 0.8688, 0.0799], ["C", "2i", 0.2203, 0.3256, 0.9944], ["C", "2i", 0.2502, 0.1735, 0.0174], ["C", "2i", 0.2785, 0.9125, 0.9355], ["C", "2i", 0.2826, 0.0684, 0.9025], ["C", "2i", 0.3138, 0.4882, 0.4083], ["C", "2i", 0.3096, 0.8044, 0.826], ["C", "2i", 0.3295, 0.3904, 0.2889], ["C", "2i", 0.3149, 0.1099, 0.7593], ["C", "2i", 0.3446, 0.8498, 0.6879], ["C", "2i", 0.3459, 0.0026, 0.6549], ["H", "2i", 0.0222, 0.0414, 0.3933], ["H", "2i", 0.0067, 0.7859, 0.3929], ["H", "2i", 0.1138, 0.6136, 0.0585], ["H", "2i", 0.1798, 0.5019, 0.6163], ["H", "2i", 0.1863, 0.692, 0.2321], ["H", "2i", 0.1347, 0.3646, 0.0811], ["H", "2i", 0.3546, 0.6776, 0.0945], ["H", "2i", 0.3054, 0.6854, 0.8512], ["H", "2i", 0.3149, 0.2269, 0.7328], ["H", "2i", 0.4005, 0.6127, 0.412], ["H", "2i", 0.37, 0.7672, 0.6042], ["H", "2i", 0.3671, 0.0355, 0.545], ["H", "2i", 0.4314, 0.4396, 0.2036], ["O", "2i", 0.2736, 0.406, 0.8905], ["N", "2i", 0.2161, 0.9698, 0.1842]], "relaxed_in": "r²SCAN+rVV10", "starting_structure": "a measured one from the Crystallography Open Database"}, "values": {"filled_shells": {"C 2p": {"electrons_per_atom": 2.8, "centre_eV": -4.74, "lower_mark_eV": -9.4, "upper_mark_eV": -1.0}, "H 1s": {"electrons_per_atom": 0.7, "centre_eV": -5.52, "lower_mark_eV": -9.8, "upper_mark_eV": -2.7}, "O 2p": {"electrons_per_atom": 4.6, "centre_eV": -3.57, "lower_mark_eV": -6.7, "upper_mark_eV": -0.3}, "N 2p": {"electrons_per_atom": 3.6, "centre_eV": -3.4, "lower_mark_eV": -9.4, "upper_mark_eV": -0.6}}, "shares_within_0.3_eV_of_the_valence_band_top_percent": {"C 2p": 85, "O 2p": 10, "N 2p": 2, "H 1s": 2, "the rest": 1}, "shares_within_0.3_eV_of_the_conduction_band_bottom_percent": {"C 2p": 80, "O 2p": 11, "N 2p": 3, "H 1s": 3, "the rest": 3}, "shares_of_the_highest_filled_state_percent": {"C 2p": 93, "O 2p": 5, "H 1s": 1, "the rest": 1}, "shares_of_the_lowest_empty_state_percent": {"C 2p": 81, "O 2p": 10, "H 1s": 4, "N 2p": 3, "the rest": 3}}, "ground_state": {"method": "r²SCAN+rVV10", "program": "our DFT code", "energy_above_hull_meV_per_atom": 187, "magnetic_order": "none"}, "notes_on_the_results": {"notes": ["The remaining notes are on the crystal's structure and ground state.", "Its volume ends 9% smaller and its cell's a ends 12% shorter than in the measured structure from which it began. The calculation leaves out thermal and zero-point expansion."]}, "run_times": {"this_property": ["Our DFT code, r²SCAN+rVV10 single point with density of states (64 atoms, 36 k-points, 336-point k-mesh for the density of states): 2.2 min on 16 vCPUs (AMD EPYC)."]}}